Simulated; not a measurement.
{"formula": "Tl2BeSnS4", "space_group": "I-4", "property": "band gap", "method": {"name": "HSE06, without phonons or spin–orbit coupling, but for the values that name the coupling", "program": "dft", "known_error": "In our tests on 56 compounds of Tl, Pb or Bi, HSE06 without spin–orbit coupling missed the measured gap by 0.5 eV on average, and was usually too wide."}, "notes": ["HSE06's band edges were sought on its k-mesh, at points where the ground state's bands lie at or near their edges, and where its own levels pointed to a narrower gap. So a place that symmetry doesn't fix is usually taken from those bands, and is only rough.", "The change that spin–orbit coupling makes to the gap is from HSE06 made self-consistent with it.", "In our tests on 16 gaps under 4 eV, HSE06 with the coupling was 0.2 eV narrower than measured on average, and it can be 1 eV narrower in an ionic crystal.", "Coordinates of k are in the reciprocal axes of the conventional cell."], "values": {"band_gap_eV": 2.48, "gap_type": "indirect", "valence_top_at": "near k = (0, 0, 0.73)", "conduction_bottom_at": "near k = (0.03, 0.46, 0.03)", "least_direct_gap_eV": 2.99, "least_direct_gap_at": "near k = (0, 0, 0.81)", "band_gap_with_spin_orbit_eV": 2.18, "least_direct_gap_with_spin_orbit_eV": 2.71}, "structure": {"cell": {"a": 6.933, "c": 8.106}, "sites": [["Tl", "2a", 0, 0, 0], ["Tl", "2c", 0, 0.5, 0.25], ["Be", "2b", 0, 0, 0.5], ["Sn", "2d", 0, 0.5, 0.75], ["S", "8g", 0.1513, 0.2328, 0.6098]], "relaxed_in": "r²SCAN+rVV10", "starting_structure": "a calculated one from the Alexandria database"}, "ground_state": {"method": "r²SCAN+rVV10", "program": "dft", "energy_above_hull_meV_per_atom": 73, "band_gap_eV": 2.06, "band_gap_with_spin_orbit_eV": 1.78, "magnetic_order": "none"}, "run_times": {"this_property": ["HSE06 single point with band energies, 2 runs (8 atoms): 13 s (16 k-points, bands at 4 k-points) and 23 s (4×4×4 k-mesh, bands at 5 k-points) on 16 vCPUs (Intel Xeon).", "HSE06+SOC single point with band energies (8 atoms, 16 k-points, bands at 4 k-points): 83 s on 16 vCPUs (Intel Xeon).", "Together these used 32 vCPU-minutes."]}}